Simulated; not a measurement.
{"formula": "KNaHgS2", "space_group": "Cmme", "property": "relaxed structure and formation energy", "method": {"name": "r²SCAN+rVV10", "program": "our DFT code"}, "notes": ["A learned potential took the relaxation's first steps, and DFT finished it. No distortion of lower symmetry was looked for, except any that an order of spins or orbitals brings, so the crystal may be unstable against one.", "The values with spin–orbit coupling rest on a further run, with no atom moved. All the others leave it out. In our tests on six compounds, our DFT code and VASP differed by 0.01 eV per atom on average in the coupling's effect on the formation energy.", "The hull is built from a list of measured and predicted phases of these elements, in the same method. Most of those were relaxed by a learned potential and then loosely by DFT, which in a few left the potential's cell as it was.", "Our list of phases has no other structure of this formula, so none was compared.", "The gap in r²SCAN+rVV10 is typically 20 to 30% too narrow, by our tests."], "structure": {"cell": {"a": 6.314, "b": 14.165, "c": 5.979}, "sites": [["K", "4g", 0, 0.25, 0.2745], ["Na", "4a", 0.25, 0, 0], ["Hg", "4d", 0, 0, 0.5], ["S", "8m", 0, 0.1235, 0.7575]], "relaxed_in": "r²SCAN+rVV10", "before_relaxation": {"source": "a calculated one from the Alexandria database", "space_group": "Cmme", "cell": {"a": 6.607, "b": 14.421, "c": 6.065}, "sites": [["K", "4g", 0, 0.25, 0.284], ["Na", "4a", 0.25, 0, 0], ["Hg", "4d", 0, 0, 0.5], ["S", "8m", 0, 0.1215, 0.7589]]}}, "values": {"formation_energy_eV_per_atom": -0.932, "energy_above_hull_meV_per_atom": 30, "cohesive_energy_eV_per_atom": 2.72, "band_gap_eV": 2.43, "gap_is_direct": false, "least_direct_gap_eV": 2.47, "density_g_per_cm3": 4.06, "volume_Å3_per_atom": 26.73, "magnetic_order": "none", "formation_energy_with_spin_orbit_eV_per_atom": -0.942, "band_gap_with_spin_orbit_eV": 2.44, "least_direct_gap_with_spin_orbit_eV": 2.46, "dimensions_of_bonding": 3, "is_polar": false, "nearest_neighbours_Å": {"Hg–S": 2.33, "Na–S": 2.77, "K–S": 3.4}, "neighbours": {"K": "8 S (2 at 3.40, 2 at 3.57 and 4 at 3.64 Å) [KS₈ cube]", "Na": "4 S at 2.77 Å [NaS₄ tetrahedron, angles 102 to 117°]", "Hg": "2 S at 2.33 Å (180° apart)", "S": "1 Hg at 2.33 Å, 2 Na at 2.77 Å and 4 K (1 at 3.40, 1 at 3.57 and 2 at 3.64 Å)"}, "shortest_distances_of_other_pairs_Å": {"Na–Na": 3.16, "Hg–Hg": 3.16, "Na–Hg": 3.38, "K–Hg": 3.79}, "lowest_mixture_of_other_formulas": [{"formula": "K2HgS2", "space_group": "Pbcm", "share_of_atoms": 0.5, "formation_energy_eV_per_atom": -1.005, "structure_is_from": "the Materials Project"}, {"formula": "Na2HgS2", "space_group": "Pbca", "share_of_atoms": 0.5, "formation_energy_eV_per_atom": -0.918, "structure_is_from": "the Materials Project"}], "energy_above_that_mixture_meV_per_atom": 30}, "notes_on_the_results": {"notes": ["Through its 4 S, Na shares edges with 2 Na. That count leaves out K and Hg.", "The formation energy is relative to bcc K, bcc Na, solid Hg and orthorhombic S₈.", "No moments survive from a start with parallel spins.", "The band gap is indirect, from the zone-boundary point k = (0, 0, 0.5) to Γ. The least direct gap lies at Γ. Here k is in the reciprocal axes of the conventional cell."], "on_the_method": {"known_error": "On compounds with a large volume per atom in our tests, it missed measured formation enthalpies by 0.06 eV per atom and volumes by 1.7% on average. Its competing phases and elements may have used any of our builds. Put on one zero, their energies agreed within 0.13 meV per atom in nine of ten, but about one magnetic run in fifty ended in another state."}}, "run_times": {"relaxation_and_ground_state": ["The learned potential PET-MAD, first guess at the structure, which DFT may not use (10 atoms): 9 s on 4 vCPUs (AMD EPYC).", "Our DFT code, r²SCAN+rVV10 single point, 3 runs (10 atoms): from 15 s (160 k-points) to 21 s (36 k-points, spin-polarised) on 4 vCPUs (Intel Xeon), summing to 51 s.", "Our DFT code, r²SCAN+rVV10 relaxation (10 atoms, 36 k-points, 5 steps): 33 s on 4 vCPUs (Intel Xeon).", "Our DFT code, r²SCAN+rVV10 single point with band energies (10 atoms, 36 k-points, bands at 63 k-points): 9 s on 16 vCPUs (Intel Xeon).", "Our DFT code, r²SCAN+rVV10 single point with band energies (10 atoms, 36 k-points, bands at 25 k-points): 17 s on 4 vCPUs (Intel Xeon).", "Our DFT code, r²SCAN+rVV10+SOC single point with band energies (10 atoms, 36 k-points, bands at 12 k-points): 12 s on 16 vCPUs (Intel Xeon).", "Together these used 13 vCPU-minutes."]}}